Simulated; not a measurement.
{"formula": "LaCrSi3", "space_group": "P6_3/mmc", "property": "relaxed structure and formation energy", "method": {"name": "r²SCAN", "program": "dft", "known_error": "On magnetic metals in our tests, it missed measured formation enthalpies by 0.08 eV per atom and volumes by 2% on average. Its competing phases and elements may have used any of our builds. Put on one zero, their energies agreed within 0.13 meV per atom in nine of ten, but about one magnetic run in fifty ended in another state."}, "notes": ["A learned potential took the relaxation's first steps, and DFT finished it. No distortion of lower symmetry was looked for, except any that an order of spins or orbitals brings, so the crystal may be unstable against one.", "The hull is built from a list of measured and predicted phases of these elements, in the same method. Most of those were relaxed by a learned potential and then loosely by DFT, which in a few left the potential's cell as it was.", "In our tests the cohesive energies of 22 transition metals missed by 0.4 eV per atom on average, and a compound carries its elements' errors in proportion.", "The states at the Fermi level are averaged over about 0.1 eV.", "Our list of phases has no other structure of this formula, so none was compared.", "r²SCAN puts the magnetic metals Cr, Fe and Co too low in energy beside many of their compounds, so one that has been made can seem unstable, most of all where that element is among its competing phases. In our tests, the formation energies of CoSb, Co₂P, Zr₂Co, HfCo₂, FeGe, FeSi and Cr₃Si lay about 0.1 to 0.2 eV per atom above measured ones, but those of Pt's alloys with Cr or Fe (CrPt₃, FePt, FePt₃ and Fe₃Pt) lay about as far below.", "r²SCAN can give a metal moments that are too large, or that the real one lacks, and can choose the wrong order."], "caution": "Some of these results are doubtful; see the notes after them.", "structure": {"cell": {"a": 5.999, "c": 5.74}, "sites": [["La", "2c", "1/3", "2/3", 0.25], ["Cr", "2a", 0, 0, 0], ["Si", "6h", 0.8025, 0.605, 0.25]], "relaxed_in": "r²SCAN", "before_relaxation": {"source": "a guess, made by putting other elements into another crystal's structure, and relaxing or resizing it with learned potentials", "space_group": "P6_3/mmc", "cell": {"a": 6.03, "c": 5.727}, "sites": [["La", "2c", "1/3", "2/3", 0.25], ["Cr", "2a", 0, 0, 0], ["Si", "6h", 0.8028, 0.6056, 0.25]]}}, "values": {"formation_energy_eV_per_atom": -0.478, "energy_above_hull_meV_per_atom": 53, "cohesive_energy_eV_per_atom": 4.76, "band_gap_eV": 0.0, "states_at_fermi_level_per_eV_per_atom": 0.32, "unenhanced_sommerfeld_coefficient_mJ_per_K2_per_mol_of_atoms": 0.76, "density_g_per_cm3": 5.11, "volume_Å3_per_atom": 17.89, "magnetic_order": "ferromagnetic", "kind_of_order_is_decided_in_this_method": false, "net_moment_μB_per_formula_unit": 1.81, "dimensions_of_bonding": 3, "is_polar": false, "nearest_neighbours_Å": {"Si–Si": 2.45, "Cr–Si": 2.5, "La–Si": 3.02}, "neighbours": {"La": "12 Si (6 at 3.02 and 6 at 3.20 Å) [distorted anticuboctahedron]", "Cr": "6 Si at 2.50 Å and 2 Cr at 2.87 Å", "Si": "2 Si at 2.45 Å, 2 Cr at 2.50 Å and 4 La (2 at 3.02 and 2 at 3.20 Å)"}, "shortest_distances_of_other_pairs_Å": {"La–Cr": 3.75}, "lowest_mixture_of_other_formulas": [{"formula": "LaCrSi2", "space_group": "Cmcm", "share_of_atoms": 0.364, "formation_energy_eV_per_atom": -0.598, "structure_is_by_analogy": true}, {"formula": "CrSi2", "space_group": "I4/mmm", "share_of_atoms": 0.327, "formation_energy_eV_per_atom": -0.267, "structure_is_from": "the Materials Project"}, {"formula": "La6Si11", "space_group": "P2_1/c", "share_of_atoms": 0.309, "formation_energy_eV_per_atom": -0.733, "structure_is_by_analogy": true}], "energy_above_that_mixture_meV_per_atom": 53}, "notes_on_the_results": {"notes": ["The formation energy is relative to double hcp La, antiferromagnetic bcc Cr and diamond Si.", "The CrSi₂ in the mixture lies 21 meV per atom below a measured form, which is in space group P6_422 (COD 1532201).", "The relaxed crystal is itself among the listed phases, one built by analogy with a form of LaCrGe₃.", "The magnetic order is undecided, since the lowest states are too close to rank with confidence."]}, "run_times": {"relaxation_and_ground_state": ["The learned potential PET-OMat, first guess at the structure, which DFT may not use (10 atoms): 7 s on 4 vCPUs (Intel Xeon).", "r²SCAN single point, 10 runs (10 atoms): from 10 s (4×4×4 k-mesh, spin-polarised) to 19 s (7×7×7 k-mesh, spin-polarised, light settings) on 4 vCPUs (Intel Xeon), summing to 2.4 min.", "r²SCAN single point, 12 runs (spin-polarised): from 7 s (10 atoms, 7×7×7 k-mesh, light settings) to 28 s (20 atoms, 192 k-points, light settings) on 16 vCPUs, summing to 3.4 min.", "r²SCAN relaxation, 3 runs (spin-polarised): from 12 s (10 atoms, 7×7×7 k-mesh, 6 steps) to 30 s (20 atoms, 120 k-points, 5 steps) on 16 vCPUs (Intel Xeon), summing to 63 s.", "r²SCAN single point with band energies (10 atoms, 810 k-points, bands at 132 k-points, spin-polarised): 12 s on 16 vCPUs (Intel Xeon).", "Together these used 85 vCPU-minutes."]}}